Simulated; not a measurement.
{"formula": "Rb2CdO2", "space_group": "Pbcn", "property": "Seebeck coefficient against doping and temperature", "of": {"carriers": "holes"}, "method": {"name": "Boltzmann equation at a constant relaxation time, on r²SCAN's bands with spin–orbit coupling", "program": "The DFT code and BoltzTraP2 26.3.1", "known_error": "In our only tests with gaps over 1 eV in r²SCAN, on three oxides and TiCoSb, whose gaps reach 2.2 eV, it fell short of all 14 measured coefficients, typically by a third. Our checks add no k-points between the lines that a note describes, so a value can occasionally be off by several times what they show, above all where many bands cross near an edge, as in a supercell."}, "notes": ["Each mass is that of one parabolic band with as many holes and the same conductivity or Seebeck coefficient.", "The values without an axis are for grains of all orientations side by side.", "While one sign of carrier conducts, the coefficient depends on how the relaxation time changes with energy, and not on its length. The second set of values has scattering in proportion to the density of states, which in doped crystals missed measurements by more, nearly always falling short, and sometimes had the wrong sign.", "Doping only moves the Fermi level in the static crystal's bands, which is crude at 10²¹ per cm³. Phonon drag and polarons are left out, and whether the crystal can be so doped or so heated isn't calculated.", "The remaining notes are on the crystal's structure and ground state.", "The gap of an oxide of Zn, Cd, In or tetravalent Sn in r²SCAN is often half the real one."], "caution": "Some of these results are doubtful; see the notes after them.", "structure": {"cell": {"a": 10.598, "b": 6.373, "c": 6.272}, "sites": [["Rb", "8d", 0.1556, 0.1103, 0.0991], ["Cd", "4c", 0, 0.5356, 0.25], ["O", "8d", 0.0959, 0.3112, 0.4825]], "relaxed_in": "r²SCAN", "starting_structure": "a calculated one from the Materials Project"}, "values": {"net_doping_per_cm3": [1e+18, 1e+19, 1e+20, 1e+21], "seebeck_coefficient_microvolt_per_K": {"300 K": [771, 573, 375, 181], "600 K": [834, 636, 437, 240], "900 K": [871, 673, 475, 277]}, "seebeck_coefficient_with_scattering_by_density_of_states_microvolt_per_K": {"300 K": [743, 545, 347, 160], "600 K": [818, 620, 422, 226], "900 K": [814, 666, 468, 272]}, "seebeck_coefficient_by_axis_microvolt_per_K": {"a": {"300 K": [786, 588, 390, 190], "600 K": [849, 651, 453, 256], "900 K": [890, 693, 495, 298]}, "b": {"300 K": [746, 547, 349, 148], "600 K": [804, 605, 407, 210], "900 K": [841, 644, 446, 248]}, "c": {"300 K": [782, 583, 386, 194], "600 K": [842, 644, 445, 247], "900 K": [876, 678, 480, 282]}}, "conductivity_over_relaxation_time_1e18_per_ohm_m_s": {"300 K": [0.0034, 0.034, 0.33, 3.2], "600 K": [0.0027, 0.026, 0.26, 2.5], "900 K": [0.0022, 0.022, 0.22, 2.2]}, "conductivity_over_relaxation_time_by_axis_1e18_per_ohm_m_s": {"a": {"300 K": [0.0013, 0.013, 0.13, 1.3], "600 K": [0.0011, 0.011, 0.11, 1.1], "900 K": [0.001, 0.01, 0.1, 0.99]}, "b": {"300 K": [0.003, 0.03, 0.3, 2.6], "600 K": [0.0019, 0.019, 0.19, 1.7], "900 K": [0.0014, 0.014, 0.14, 1.3]}, "c": {"300 K": [0.0058, 0.058, 0.58, 5.6], "600 K": [0.005, 0.05, 0.5, 4.9], "900 K": [0.0043, 0.043, 0.43, 4.2]}}, "fermi_level_below_the_valence_band_top_eV": {"300 K": [-0.17, -0.11, -0.05, 0.01], "600 K": [-0.4, -0.28, -0.16, -0.03], "900 K": [-0.64, -0.46, -0.28, -0.1]}, "conductivity_mass_in_electron_masses": {"300 K": [8.4, 8.4, 8.4, 8.9], "600 K": [11, 11, 11, 11], "900 K": [13, 13, 13, 13]}, "seebeck_mass_in_electron_masses": {"300 K": [8.6, 8.6, 8.6, 8.1], "600 K": [7.0, 7.0, 7.0, 6.7], "900 K": [6.2, 6.2, 6.2, 6.1]}, "highest_power_factor_over_relaxation_time_1e10_W_per_m_K2_s": {"300 K": 10, "600 K": 15, "900 K": 17}, "doping_at_that_power_factor_per_cm3": {"300 K": 1e+21, "600 K": 1e+21, "900 K": 1e+21}, "seebeck_coefficient_at_that_power_factor_microvolt_per_K": {"300 K": 181, "600 K": 240, "900 K": 277}, "gap_of_these_bands_eV": 1.82}, "ground_state": {"method": "r²SCAN", "program": "dft", "energy_above_hull_meV_per_atom": 0, "magnetic_order": "none"}, "notes_on_the_results": {"notes": ["The holes are so heavy that they may hop rather than move in bands, which the calculation assumes.", "The bands have a gap of 1.82 eV, against a gap of 1.83 eV without spin–orbit coupling.", "Within 0.3 eV of their top, the valence bands have maxima at the zone-boundary point k = (0.5, 0.5, 0) (one valley, shared by 2 bands), at Γ (one valley, 0.06 eV lower), at a point near k = (0, 0.27, 0.12) (2 valleys, 0.15 eV lower), at a point near k = (0.5, 0, 0.2) (2 valleys, 0.15 eV lower) and further off at other points. Here k is in the reciprocal axes of the conventional cell. Valleys with a barrier of under 15 meV between them count as one. Where two bands cross, the interpolation can make the crossing look like a valley.", "The sums count the calculated bands' states within 1.2 eV of the band edges, with BoltzTraP2's limit on the Fermi function's argument (fd._FD_XMAX) set to 60. For the second set, our script finds the mean squared velocity at each energy in bins of 0.005 meV, on up to eight randomly shifted k-meshes.", "BoltzTraP2 interpolated the bands from 254 k-points that symmetry leaves distinct, and misses further points near the edges by about 1 meV. The crystal's lattice planes lie up to 10.6 Å apart, so each k-point near a band edge was put on a line of 12 across the zone, at right angles to those planes. As a check, the sums were repeated with lines of half as many, and with a Fourier series that is smoother from one line to the next, each time with other random shifts. That changes the given tables of Seebeck coefficients and conductivities by 2% or less, with a coefficient's size taken as at least 86 μV/K and at most 500.", "At 900 K and light doping, the undoped crystal's own electrons and holes shrink the second set's values. Those values then hang on the gap.", "The highest power factor is sought among the dopings of 10¹⁷ to 10²¹ per cm³ that give the coefficient the carriers' own sign, and leave the Fermi level within 0.5 eV of the gap. At 300, 600 and 900 K it is still rising at one of those limits.", "The remaining notes are on the crystal's structure and ground state.", "Learned potentials relaxed some other structures of this formula and put them higher, and DFT didn't calculate them, so one may still be lower."]}, "run_times": {"this_property": ["r²SCAN+SOC single point with band energies, 3 runs (20 atoms, 24 k-points): from 35 s (bands at 85 k-points) to 62 s (bands at 27 k-points) on 16 vCPUs, summing to 2.3 min.", "r²SCAN+SOC single point with band energies (20 atoms, 24 k-points, bands at 160 k-points): 3.5 min on 16 vCPUs (Intel Xeon).", "BoltzTraP2, band interpolation and Boltzmann transport, 3 runs (20 atoms, 20 bands): from 12 s (171 irreducible k-points) to 13 s (254 irreducible k-points) on 4 vCPUs (AMD EPYC), summing to 37 s.", "BoltzTraP2, band interpolation and search for valleys (20 atoms, 20 bands, 100 irreducible k-points): 2 s on 4 vCPUs (AMD EPYC).", "Together these used 95 vCPU-minutes."]}}